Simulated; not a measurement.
{"material": "amorphous Al₀.₅Hf₀.₅O₁.₅N₀.₁₇ on GaN", "family": "amorphous insulators on GaN and silicon carbide", "design": {"channel": "GaN", "host": "Al", "guest": "Hf", "share": 0.5, "nitrogen": 0.1}, "what": "one cell of amorphous Al₀.₅Hf₀.₅O₁.₅N₀.₁₇", "formula": "Al21Hf21N7O63", "method": "Quenched from the melt with the learned potential PET-MAD, which also gave the vibrations, and relaxed with its cell in r²SCAN (our DFT code). The gap with vibrations is from one snapshot, so its difference from the gap at rest is noisy. A gap is at Γ. It passes over one filled level for every 20 anions, and up to as many empty ones that are spread over fewer than ten atoms. The optical permittivity is from r²SCAN in VASP.", "check_against_measurements": {"summary": "Barriers for holes were compared with 18 photoemission values from three groups, mostly of simple oxides on GaN. A change of insulator within one group's values was 0.63 eV off, against 1.03 eV for predicting no change, but among the metal oxides alone it was hardly better than predicting no change. Barriers for electrons failed the same check (1.6 eV off, no better than no change), and oxynitrides, the interface's own dipole and the other properties are unchecked.", "properties": {"barrier for holes": {"bar": "missed, with an error in a change of 0.63 eV, where 0.5 was allowed and predicting no change gives 1.03", "least_change_taken_as_resolved": "0.65 eV"}}, "failed": {"barrier for electrons": "an error in a change of 1.63 eV, against a bar of 0.50 and 1.60 for predicting no change"}}, "known_limit": "Against 12 measured cases on GaN and SiC, ten of this method's conduction edges were within about 0.8 eV, as often high as low. MgO's was about 3 eV too low, and that of an oxide of Al and Ti 1.5 eV too high. So a change in the barrier for electrons between insulators was no better than predicting none.", "caveats": ["By our own rule, a cell is partly crystallised if its cations' strongest Bragg peak is over half a perfect crystal's. Glassy ones have 0.15 to 0.4 of it, and some lie between.", "The hybrid's gaps of these glasses can miss those of real films by about 2 eV either way. Silica's is 9.9 eV against a measured 8.9 (Afanas'ev and Stesmans, 2000), and MgO's barriers on GaN are 2.3 eV for holes and 0.1 for electrons, against a measured 1.2 and 2.8 (Supardan and colleagues, 2019)."], "quench_ps": 13.8, "partly_crystallised": false, "density_g_cm3": 6.31, "optical_permittivity_zz": 3.537, "gap_ev": {"r2scan": 4.226, "hse06": 5.146, "dielectric_dependent_pbe0": 6.172, "dielectric_dependent_pbe0_with_vibrations": 6.07}, "cations": {"Al": {"anions_around": 4.333, "median_bond_angstrom": 1.799}, "Hf": {"anions_around": 6.19, "median_bond_angstrom": 2.121}}, "largest_force_left_ev_angstrom": 0.049, "structure_from_learned_potential": {"lattice_angstrom": [[11.25, 0.0, 0.0], [0.0, 11.25, 0.0], [0.0, 0.0, 11.25]], "sites_fractional": [["O", 0.4726, 0.4256, 0.8499], ["Al", 0.4461, 0.2545, 0.8597], ["Al", 0.9248, 0.5735, 0.1173], ["Al", 0.116, 0.0493, 0.6427], ["Hf", 0.7494, 0.2635, 0.7175], ["O", 0.6362, 0.1878, 0.5666], ["O", 0.9448, 0.7397, 0.1216], ["O", 0.1384, 0.1993, 0.5873], ["Hf", 0.389, 0.7806, 0.9817], ["N", 0.7423, 0.2835, 0.1457], ["O", 0.7926, 0.3525, 0.8776], ["Hf", 0.9102, 0.767, 0.9419], ["Al", 0.5115, 0.4811, 0.7058], ["O", 0.1526, 0.4382, 0.2894], ["O", 0.1483, 0.4266, 0.5772], ["O", 0.5578, 0.7719, 0.4801], ["O", 0.2453, 0.7806, 0.1161], ["O", 0.6925, 0.0802, 0.9927], ["O", 0.2858, 0.8489, 0.8491], ["Al", 0.3262, 0.8749, 0.5203], ["Hf", 0.1623, 0.7697, 0.7494], ["Hf", 0.8531, 0.9358, 0.7209], ["Al", 0.0987, 0.4118, 0.147], ["Al", 0.6577, 0.8375, 0.1564], ["O", 0.3885, 0.2511, 0.7003], ["O", 0.2026, 0.9181, 0.6126], ["Hf", 0.8058, 0.4773, 0.5261], ["O", 0.3168, 0.8988, 0.3653], ["O", 0.4567, 0.9354, 0.6007], ["Al", 0.4013, 0.1779, 0.3571], ["O", 0.7948, 0.1456, 0.3563], ["Hf", 0.0851, 0.559, 0.4098], ["O", 0.8782, 0.3071, 0.5968], ["O", 0.7373, 0.8402, 0.6009], ["O", 0.1596, 0.0821, 0.0803], ["O", 0.6635, 0.7216, 0.2626], ["Hf", 0.565, 0.8052, 0.6714], ["N", 0.892, 0.5293, 0.6862], ["Hf", 0.4638, 0.6113, 0.4845], ["O", 0.0926, 0.7297, 0.9198], ["Hf", 0.4482, 0.4634, 0.0253], ["O", 0.3321, 0.4064, 0.1543], ["Al", 0.0366, 0.3198, 0.6313], ["Hf", 0.3033, 0.23, 0.0936], ["O", 0.0436, 0.3076, 0.7853], ["O", 0.6685, 0.4306, 0.6829], ["O", 0.9703, 0.7777, 0.7284], ["N", 0.3927, 0.4718, 0.5952], ["Hf", 0.8698, 0.3191, 0.2811], ["Al", 0.3182, 0.4576, 0.3086], ["O", 0.7696, 0.095, 0.7604], ["O", 0.5894, 0.5322, 0.0911], ["O", 0.9426, 0.3963, 0.1185], ["O", 0.874, 0.6551, 0.4926], ["O", 0.3432, 0.7234, 0.5689], ["Al", 0.7991, 0.011, 0.2784], ["Hf", 0.3103, 0.0266, 0.8886], ["O", 0.4698, 0.5259, 0.3196], ["O", 0.0091, 0.2138, 0.255], ["O", 0.0872, 0.559, 0.1007], ["O", 0.3333, 0.1143, 0.2342], ["O", 0.2714, 0.5659, 0.423], ["N", 0.4669, 0.0496, 0.8162], ["O", 0.8762, 0.5726, 0.9685], ["Hf", 0.4863, 0.1114, 0.6423], ["O", 0.3735, 0.1379, 0.5041], ["O", 0.5932, 0.221, 0.7995], ["Al", 0.2494, 0.5714, 0.6055], ["Hf", 0.6492, 0.5393, 0.2583], ["Al", 0.8491, 0.0409, 0.9965], ["N", 0.2932, 0.2078, 0.9145], ["O", 0.8473, 0.8707, 0.3358], ["O", 0.34, 0.3201, 0.3848], ["O", 0.0812, 0.9433, 0.2487], ["O", 0.5068, 0.7527, 0.8445], ["O", 0.5443, 0.7994, 0.059], ["Al", 0.9813, 0.8169, 0.2554], ["Hf", 0.7849, 0.5293, 0.8206], ["Al", 0.6697, 0.2172, 0.4174], ["Hf", 0.1005, 0.2032, 0.9047], ["O", 0.1043, 0.6553, 0.5722], ["O", 0.7194, 0.3645, 0.3932], ["O", 0.5517, 0.19, 0.3162], ["O", 0.1472, 0.0594, 0.7999], ["N", 0.9109, 0.9384, 0.8924], ["O", 0.2329, 0.6167, 0.7546], ["O", 0.8225, 0.5352, 0.2329], ["O", 0.7541, 0.8269, 0.0333], ["O", 0.6574, 0.9834, 0.2166], ["O", 0.8905, 0.022, 0.1497], ["Al", 0.1765, 0.6633, 0.0356], ["Al", 0.0353, 0.0828, 0.1782], ["Al", 0.6298, 0.0638, 0.8488], ["Hf", 0.2595, 0.9387, 0.2053], ["O", 0.3283, 0.6071, 0.0012], ["O", 0.5558, 0.6264, 0.6576], ["O", 0.66, 0.9105, 0.8065], ["O", 0.9442, 0.4377, 0.4134], ["N", 0.4844, 0.2667, 0.0387], ["O", 0.1482, 0.3126, 0.0461], ["Al", 0.6437, 0.795, 0.9201], ["Al", 0.8447, 0.3096, 0.0209], ["O", 0.0514, 0.6986, 0.3226], ["O", 0.3661, 0.9594, 0.0469], ["Al", 0.9568, 0.6616, 0.6268], ["Hf", 0.2941, 0.31, 0.5615], ["Hf", 0.6087, 0.1714, 0.132], ["Hf", 0.7314, 0.7553, 0.4374], ["O", 0.7489, 0.7048, 0.8388], ["O", 0.9308, 0.1803, 0.9844], ["O", 0.9676, 0.0151, 0.6224], ["O", 0.6667, 0.5774, 0.4467]]}, "structure_after_r2scan": {"lattice_angstrom": [[11.256, -0.154, 0.07], [-0.154, 11.3, -0.026], [0.07, -0.026, 11.219]], "sites_fractional": [["O", 0.4765, 0.4279, 0.8498], ["Al", 0.449, 0.2607, 0.8621], ["Al", 0.9258, 0.5733, 0.1163], ["Al", 0.1172, 0.0471, 0.6422], ["Hf", 0.75, 0.2623, 0.7171], ["O", 0.6379, 0.1855, 0.5673], ["O", 0.9451, 0.7398, 0.1227], ["O", 0.1389, 0.1976, 0.5881], ["Hf", 0.3884, 0.7832, 0.9805], ["N", 0.744, 0.2802, 0.1458], ["O", 0.7937, 0.3508, 0.8772], ["Hf", 0.9091, 0.7682, 0.9432], ["Al", 0.5131, 0.4824, 0.7035], ["O", 0.1543, 0.4416, 0.2874], ["O", 0.1499, 0.4242, 0.5768], ["O", 0.5573, 0.7705, 0.4786], ["O", 0.2422, 0.7835, 0.1152], ["O", 0.6907, 0.0785, 0.993], ["O", 0.2859, 0.847, 0.848], ["Al", 0.3264, 0.8746, 0.5195], ["Hf", 0.1624, 0.7664, 0.7486], ["Hf", 0.852, 0.9355, 0.7215], ["Al", 0.1, 0.4129, 0.1449], ["Al", 0.656, 0.8369, 0.1574], ["O", 0.3909, 0.2508, 0.7021], ["O", 0.2025, 0.9176, 0.6113], ["Hf", 0.8036, 0.4788, 0.5252], ["O", 0.3152, 0.8969, 0.3641], ["O", 0.4584, 0.938, 0.5925], ["Al", 0.3999, 0.1807, 0.3576], ["O", 0.7941, 0.1442, 0.3567], ["Hf", 0.0873, 0.5621, 0.408], ["O", 0.8815, 0.3082, 0.5983], ["O", 0.7338, 0.8413, 0.6008], ["O", 0.1581, 0.0846, 0.0791], ["O", 0.6635, 0.7217, 0.2622], ["Hf", 0.559, 0.807, 0.6705], ["N", 0.8895, 0.5307, 0.6865], ["Hf", 0.4615, 0.6116, 0.4848], ["O", 0.091, 0.7301, 0.9198], ["Hf", 0.4461, 0.4688, 0.0249], ["O", 0.3344, 0.4075, 0.1554], ["Al", 0.0384, 0.3168, 0.6322], ["Hf", 0.3024, 0.2311, 0.0943], ["O", 0.0493, 0.3062, 0.7859], ["O", 0.6669, 0.4275, 0.6807], ["O", 0.97, 0.7798, 0.7278], ["N", 0.3906, 0.472, 0.5976], ["Hf", 0.8706, 0.3173, 0.2815], ["Al", 0.3181, 0.4573, 0.3099], ["O", 0.7701, 0.0949, 0.7592], ["O", 0.5887, 0.537, 0.0877], ["O", 0.9438, 0.3952, 0.1183], ["O", 0.8709, 0.658, 0.4953], ["O", 0.3455, 0.7263, 0.5741], ["Al", 0.798, 0.0101, 0.2783], ["Hf", 0.3115, 0.0252, 0.8874], ["O", 0.4698, 0.5258, 0.3191], ["O", 0.0106, 0.2157, 0.2549], ["O", 0.0868, 0.5599, 0.1013], ["O", 0.3307, 0.116, 0.2356], ["O", 0.2742, 0.5683, 0.4248], ["N", 0.4681, 0.0368, 0.8112], ["O", 0.8788, 0.572, 0.9672], ["Hf", 0.4863, 0.1126, 0.6423], ["O", 0.3736, 0.1399, 0.5049], ["O", 0.5916, 0.2157, 0.8007], ["Al", 0.2462, 0.5659, 0.6081], ["Hf", 0.6483, 0.5429, 0.2558], ["Al", 0.8475, 0.0408, 0.9967], ["N", 0.2977, 0.2062, 0.9155], ["O", 0.8476, 0.8716, 0.3357], ["O", 0.338, 0.3206, 0.3858], ["O", 0.0802, 0.9454, 0.2497], ["O", 0.506, 0.7499, 0.8448], ["O", 0.5424, 0.8003, 0.0594], ["Al", 0.981, 0.8167, 0.2573], ["Hf", 0.7839, 0.5276, 0.8228], ["Al", 0.6695, 0.214, 0.4174], ["Hf", 0.1028, 0.2015, 0.9042], ["O", 0.104, 0.653, 0.5729], ["O", 0.722, 0.3602, 0.3972], ["O", 0.5512, 0.1896, 0.3165], ["O", 0.1503, 0.0597, 0.7984], ["N", 0.912, 0.9391, 0.8925], ["O", 0.2283, 0.6137, 0.7562], ["O", 0.8205, 0.5348, 0.2297], ["O", 0.7539, 0.8269, 0.0349], ["O", 0.6562, 0.9808, 0.2195], ["O", 0.8902, 0.024, 0.1495], ["Al", 0.1749, 0.6655, 0.0342], ["Al", 0.0358, 0.0837, 0.1801], ["Al", 0.6297, 0.0602, 0.8479], ["Hf", 0.2586, 0.9398, 0.2064], ["O", 0.3269, 0.6098, 0.0022], ["O", 0.557, 0.6273, 0.6556], ["O", 0.6615, 0.9076, 0.8082], ["O", 0.9435, 0.4435, 0.4108], ["N", 0.486, 0.2705, 0.0402], ["O", 0.1512, 0.3146, 0.0436], ["Al", 0.6438, 0.7926, 0.9207], ["Al", 0.8469, 0.3081, 0.0194], ["O", 0.0515, 0.7013, 0.3242], ["O", 0.3661, 0.9617, 0.0463], ["Al", 0.9553, 0.6637, 0.6266], ["Hf", 0.2953, 0.3073, 0.5644], ["Hf", 0.607, 0.172, 0.1312], ["Hf", 0.7312, 0.755, 0.4388], ["O", 0.7481, 0.7016, 0.843], ["O", 0.9306, 0.1806, 0.9818], ["O", 0.9683, 0.0147, 0.6217], ["O", 0.6662, 0.5762, 0.444]]}, "run_times": ["r²SCAN and HSE06 on the channel's crystal in our DFT code (4 atoms): 11 s on 16 vCPUs (Intel Xeon).", "melt, quench and vibrations of the glass with PET-MAD, 6 runs (112 atoms): 1,191 to 1,265 s each on 4 vCPUs (Intel Xeon).", "r²SCAN relaxation of the glass in our DFT code, 6 runs (112 atoms): 150 to 450 s each on 16 vCPUs (AMD EPYC).", "levels of the glass in our DFT code, once with HSE06 and twice with dielectric-dependent PBE0, 6 runs (112 atoms): 351 to 1,227 s each on 16 vCPUs (AMD EPYC, Intel Xeon).", "melt and quench of the insulator on the channel with PET-MAD, 10 runs (294 atoms): 989 to 1,937 s each on 16 vCPUs (AMD EPYC, Intel Xeon).", "r²SCAN relaxation of the stack in our DFT code, 10 runs (384 atoms): 434 to 1,218 s each on 16 vCPUs (AMD EPYC, Intel Xeon)."]}